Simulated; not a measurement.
{"material": "amorphous Si₀.₆Sc₀.₄O₁.₈ on Si₃Ge", "family": "amorphous insulators on silicon, germanium and other cubic channels", "design": {"channel": "Si3Ge", "host": "Si", "guest": "Sc", "share": 0.4, "nitrogen": 0}, "what": "one periodic stack of amorphous Si₀.₆Sc₀.₄O₁.₈ and Si₃Ge(001), with two interfaces", "formula": "Sc18Ge24O97Si91", "method": "A stack is periodic, with two abrupt interfaces on Si₃Ge(001), and has no native oxide, interlayer, hydrogen or fixed charge. The insulator has just enough extra anions to take the electrons of the faces' cut bonds. The channel is an unstrained, ordered cell of eight atoms, and not a random alloy. The insulator was melted and quenched between the faces by the learned potential PET-MAD, with every mass set to 25 u, under restraints that keep the channel whole, its back bonds free of anions, the anions apart and the film unpolarised. Then r²SCAN relaxed it for up to about eight steps at one k-point, with the channel's inner planes held, and lined up the two sides by the potentials at their atoms. The insulator's edges are medians over 6 cells of the glass alone, which PET-MAD quenched and r²SCAN relaxed. They are from PBE0 with 1/ε∞ of exact exchange, in one snapshot of PET-MAD's zero-point and 300 K vibrations. The channel's edges are HSE06's at r²SCAN's lattice, with the valence edge raised as spin–orbit coupling raises r²SCAN's. The code is our DFT code, but for the channel's lattice and spin–orbit shift and the glass's ε∞, which are VASP's.", "check_against_measurements": {"summary": "This method failed its check, against internal photoemission from one group on 12 channels and photoemission from seven groups on silicon. Between channels, a change in the insulator's conduction edge over the channel's valence edge was 0.68 eV off (root mean square), where 0.5 was allowed and predicting no change gives 0.70. A change of insulator was 0.69 eV off for electrons, against 0.64, and 0.87 for holes, against 0.92. Without silica, both were about twice as far off as predicting no change. Against internal photoemission, the conduction edges of insulators other than silica lay 0.5 eV too low on silicon, on average, and 0.5 eV too high on germanium. Barriers for holes were 0.7 eV too high on average, and Al₂O₃'s and HfO₂'s on silicon 0.9 to 2.3 eV too high. Nine of the alloy channels weren't compared, SiGe among them. The channel's gap, which the barrier for electrons subtracts, is unchecked, as are the density, the permittivity and the bonds.", "properties": {}}, "caveats": ["The potential feels no long-range field, and it sets where the ions near the interface end up, and so the interface's dipole. Melting eight pairs again in r²SCAN moved their mean barriers by up to 0.7 eV, and the standard errors leave that out.", "A stack has a gap if r²SCAN gives it over 0.3 eV at its one k-point. The others are averaged in, and the mean is unsound if they are the majority.", "By our own rule, a cell is partly crystallised if its cations' strongest Bragg peak is over half a perfect crystal's. Glassy ones have 0.15 to 0.4 of it, and some lie between.", "The hybrid's gaps of these glasses can miss those of real films by about 2 eV either way. Silica's is 9.9 eV against a measured 8.9 (Afanas'ev and Stesmans, 2000)."], "against_photoemission": "This very pair wasn't compared. In the check's Si₀.₆Hf₀.₄O₂ on Si, the insulator's conduction edge over the channel's valence edge is 0.28 eV above one group's measured value, and the barrier for holes is 1.22 eV above one group's measured value. In the check's SiO₂ on Si, the insulator's conduction edge over the channel's valence edge is 0.11 eV below the median of 3 series of measurements (whose values span 0.2 eV), and the barrier for holes is 1.13 eV above the median of 5 series of measurements (whose values span 0.5 eV). This design may miss by another amount.", "this_stack": {"electron_barrier_ev": 2.623, "hole_barrier_ev": 4.315, "r2scan_gap_at_one_k_point_ev": 0.636}, "mean_of_all_stacks": {"electron_barrier_ev": 2.685, "hole_barrier_ev": 4.253, "percent_with_a_gap": 60.0}, "partly_crystallised": false, "strongest_bragg_peak_of_the_cations": 0.195, "mean_atom_of_the_channel_faces": {"bonds_to_insulator_anions": 2.062, "bonds_to_insulator_cations": 0.062, "bonds_along_the_face": 0.0, "share_with_under_four_bonds": 0.062}, "largest_force_left_ev_angstrom": 0.786, "quench_ps": 14.1, "structure_from_learned_potential": {"lattice_angstrom": [[10.99, 0.0, 0.0], [0.0, 10.99, 0.0], [0.0, 0.0, 31.648]], "sites_fractional": [["Si", 0.0309, 0.0206, 0.4312], ["Si", 0.2325, 0.2272, 0.4372], ["Si", 0.9641, 0.4848, 0.44], ["Si", 0.2466, 0.76, 0.4412], ["Si", 0.4972, 0.0125, 0.4289], ["Si", 0.7823, 0.2526, 0.4412], ["Si", 0.5224, 0.5325, 0.4336], ["Si", 0.7342, 0.7346, 0.4361], ["Ge", 0.1234, 0.3825, 0.398], ["Si", 0.3708, 0.1343, 0.3894], ["Ge", 0.1278, 0.8692, 0.3905], ["Si", 0.3784, 0.6425, 0.3939], ["Ge", 0.6245, 0.3645, 0.3981], ["Si", 0.8868, 0.1308, 0.391], ["Ge", 0.6287, 0.878, 0.3926], ["Si", 0.875, 0.6284, 0.3925], ["Si", 0.0056, 0.2576, 0.3481], ["Ge", 0.2518, 0.998, 0.3465], ["Si", 0.9989, 0.7482, 0.3477], ["Ge", 0.2534, 0.5066, 0.351], ["Si", 0.5029, 0.2534, 0.348], ["Ge", 0.7563, 0.0067, 0.3481], ["Si", 0.5005, 0.7543, 0.3471], ["Ge", 0.7484, 0.4962, 0.3496], ["Si", 0.1236, 0.1264, 0.3039], ["Si", 0.3764, 0.3736, 0.3039], ["Si", 0.1236, 0.6264, 0.3039], ["Si", 0.3764, 0.8736, 0.3039], ["Si", 0.6236, 0.1264, 0.3039], ["Si", 0.8764, 0.3736, 0.3039], ["Si", 0.6236, 0.6264, 0.3039], ["Si", 0.8764, 0.8736, 0.3039], ["Si", 0.9986, 0.0014, 0.2614], ["Si", 0.2514, 0.2486, 0.2614], ["Si", 0.9986, 0.5014, 0.2614], ["Si", 0.2514, 0.7486, 0.2614], ["Si", 0.4986, 0.0014, 0.2614], ["Si", 0.7514, 0.2486, 0.2614], ["Si", 0.4986, 0.5014, 0.2614], ["Si", 0.7514, 0.7486, 0.2614], ["Ge", 0.1236, 0.3736, 0.218], ["Si", 0.3764, 0.1264, 0.218], ["Ge", 0.1236, 0.8736, 0.218], ["Si", 0.3764, 0.6264, 0.218], ["Ge", 0.6236, 0.3736, 0.218], ["Si", 0.8764, 0.1264, 0.218], ["Ge", 0.6236, 0.8736, 0.218], ["Si", 0.8764, 0.6264, 0.218], ["Si", 0.9986, 0.2486, 0.1736], ["Ge", 0.2514, 0.0014, 0.1736], ["Si", 0.9986, 0.7486, 0.1736], ["Ge", 0.2514, 0.5014, 0.1736], ["Si", 0.4986, 0.2486, 0.1736], ["Ge", 0.7514, 0.0014, 0.1736], ["Si", 0.4986, 0.7486, 0.1736], ["Ge", 0.7514, 0.5014, 0.1736], ["Si", 0.1236, 0.1264, 0.1302], ["Si", 0.3764, 0.3736, 0.1302], ["Si", 0.1236, 0.6264, 0.1302], ["Si", 0.3764, 0.8736, 0.1302], ["Si", 0.6236, 0.1264, 0.1302], ["Si", 0.8764, 0.3736, 0.1302], ["Si", 0.6236, 0.6264, 0.1302], ["Si", 0.8764, 0.8736, 0.1302], ["Si", 0.0074, 0.9948, 0.0892], ["Si", 0.2521, 0.2468, 0.0883], ["Si", 0.007, 0.4991, 0.086], ["Si", 0.2517, 0.744, 0.087], ["Si", 0.5007, 0.0005, 0.0868], ["Si", 0.7525, 0.2463, 0.089], ["Si", 0.4961, 0.5041, 0.0883], ["Si", 0.7611, 0.7405, 0.0866], ["Ge", 0.1066, 0.3442, 0.0444], ["Si", 0.3775, 0.1286, 0.0431], ["Ge", 0.1059, 0.8513, 0.0451], ["Si", 0.3709, 0.6142, 0.0412], ["Ge", 0.6183, 0.3698, 0.0491], ["Si", 0.886, 0.1244, 0.0484], ["Ge", 0.6229, 0.859, 0.0458], ["Si", 0.8956, 0.6321, 0.0394], ["Si", 0.9494, 0.2276, 0.9876], ["Ge", 0.2563, 0.974, 0.0071], ["Si", 0.9497, 0.7568, 0.9785], ["Ge", 0.2618, 0.4481, 0.0017], ["Si", 0.4926, 0.2636, 0.0001], ["Ge", 0.7682, 0.9826, 0.0084], ["Si", 0.4775, 0.763, 0.0018], ["Ge", 0.7658, 0.477, 0.0061], ["O", 0.4313, 0.2888, 0.8537], ["Si", 0.6115, 0.0865, 0.5925], ["Si", 0.339, 0.1048, 0.5823], ["O", 0.9679, 0.7102, 0.61], ["O", 0.7312, 0.007, 0.7163], ["Si", 0.901, 0.6729, 0.8906], ["Sc", 0.0015, 0.2606, 0.6781], ["Sc", 0.0893, 0.36, 0.913], ["O", 0.7443, 0.7035, 0.646], ["O", 0.7716, 0.1821, 0.4862], ["O", 0.8699, 0.7948, 0.7341], ["O", 0.326, 0.5889, 0.6786], ["O", 0.2111, 0.5172, 0.7483], ["O", 0.0154, 0.4977, 0.569], ["O", 0.6355, 0.3633, 0.8843], ["Si", 0.57, 0.3199, 0.8399], ["O", 0.793, 0.5079, 0.5957], ["Sc", 0.5806, 0.7789, 0.5623], ["Si", 0.6895, 0.0818, 0.8398], ["O", 0.5654, 0.7977, 0.7141], ["O", 0.2042, 0.7037, 0.5897], ["O", 0.4619, 0.5718, 0.9005], ["Sc", 0.9445, 0.5148, 0.6329], ["O", 0.468, 0.7992, 0.8725], ["Si", 0.5505, 0.4647, 0.5233], ["Si", 0.0118, 0.9137, 0.8592], ["O", 0.0237, 0.5918, 0.8817], ["O", 0.6027, 0.9514, 0.5748], ["O", 0.491, 0.0876, 0.7044], ["Si", 0.1115, 0.2032, 0.7534], ["O", 0.1084, 0.7636, 0.7359], ["O", 0.4735, 0.5035, 0.4807], ["Si", 0.4665, 0.9117, 0.839], ["O", 0.5905, 0.6459, 0.7766], ["O", 0.6497, 0.0823, 0.6425], ["Si", 0.8953, 0.1465, 0.8993], ["O", 0.8662, 0.1409, 0.9511], ["O", 0.856, 0.3819, 0.6776], ["O", 0.9688, 0.9441, 0.4672], ["O", 0.9155, 0.2799, 0.5459], ["O", 0.878, 0.8843, 0.9847], ["Sc", 0.3374, 0.7152, 0.6356], ["Si", 0.7131, 0.3774, 0.6931], ["Si", 0.165, 0.8711, 0.7056], ["O", 0.2926, 0.7453, 0.9249], ["O", 0.0501, 0.3433, 0.7456], ["O", 0.4481, 0.482, 0.7421], ["O", 0.8546, 0.9019, 0.6387], ["O", 0.2231, 0.9742, 0.951], ["O", 0.5203, 0.734, 0.9527], ["O", 0.0861, 0.461, 0.817], ["Si", 0.6335, 0.1046, 0.6929], ["O", 0.7661, 0.7879, 0.4812], ["O", 0.8715, 0.3699, 0.4482], ["O", 0.0418, 0.77, 0.5358], ["O", 0.7851, 0.0123, 0.8112], ["O", 0.6382, 0.2062, 0.8185], ["O", 0.7783, 0.7798, 0.5662], ["O", 0.0449, 0.9362, 0.6857], ["Si", 0.3348, 0.5705, 0.7283], ["O", 0.3255, 0.9983, 0.5459], ["Si", 0.9866, 0.9779, 0.6402], ["O", 0.9745, 0.533, 0.4888], ["O", 0.9864, 0.1246, 0.7489], ["Sc", 0.846, 0.4569, 0.5379], ["O", 0.915, 0.812, 0.8734], ["O", 0.2408, 0.5045, 0.872], ["O", 0.1898, 0.1933, 0.7958], ["O", 0.8809, 0.0349, 0.5427], ["Si", 0.8329, 0.7721, 0.6126], ["O", 0.9695, 0.1208, 0.6408], ["O", 0.2334, 0.9551, 0.7409], ["O", 0.4778, 0.1488, 0.5871], ["O", 0.4495, 0.7987, 0.5221], ["O", 0.7805, 0.6156, 0.871], ["O", 0.2679, 0.8533, 0.6705], ["Si", 0.9762, 0.6889, 0.7266], ["Si", 0.1354, 0.5725, 0.8468], ["Si", 0.0809, 0.7805, 0.585], ["O", 0.1317, 0.1221, 0.4486], ["O", 0.2623, 0.2241, 0.5617], ["Si", 0.5795, 0.5028, 0.7647], ["O", 0.9818, 0.0463, 0.8795], ["O", 0.2128, 0.4274, 0.5334], ["Si", 0.8201, 0.1646, 0.5359], ["O", 0.5646, 0.5732, 0.5575], ["O", 0.5707, 0.0052, 0.8542], ["O", 0.3969, 0.3593, 0.9769], ["O", 0.2255, 0.2627, 0.8921], ["Sc", 0.2053, 0.8509, 0.7959], ["O", 0.8799, 0.6752, 0.9421], ["O", 0.3856, 0.8757, 0.0007], ["O", 0.0726, 0.2477, 0.962], ["O", 0.3068, 0.2667, 0.4797], ["O", 0.1931, 0.6532, 0.4698], ["O", 0.1823, 0.1881, 0.7083], ["O", 0.9243, 0.2881, 0.8923], ["Sc", 0.3197, 0.0677, 0.6893], ["O", 0.6344, 0.6271, 0.441], ["O", 0.476, 0.0094, 0.4793], ["O", 0.0708, 0.9193, 0.6028], ["Sc", 0.8899, 0.8731, 0.5164], ["Si", 0.3172, 0.3255, 0.5269], ["O", 0.3654, 0.7036, 0.7524], ["Sc", 0.2912, 0.1682, 0.8444], ["O", 0.035, 0.921, 0.8087], ["Sc", 0.0835, 0.3321, 0.5734], ["O", 0.9764, 0.5807, 0.7615], ["O", 0.6931, 0.4561, 0.7371], ["Si", 0.5065, 0.7547, 0.7575], ["O", 0.6848, 0.4173, 0.5127], ["Sc", 0.3483, 0.4077, 0.9049], ["Sc", 0.1219, 0.5938, 0.5231], ["O", 0.4528, 0.3618, 0.5408], ["Si", 0.3835, 0.9187, 0.5073], ["O", 0.0798, 0.7793, 0.9549], ["Sc", 0.6302, 0.5641, 0.6189], ["O", 0.6838, 0.2375, 0.7062], ["O", 0.7052, 0.177, 0.5679], ["O", 0.7524, 0.1271, 0.8849], ["O", 0.6201, 0.4335, 0.6594], ["O", 0.9803, 0.6244, 0.6823], ["Si", 0.4297, 0.7134, 0.9115], ["O", 0.2871, 0.8783, 0.4702], ["O", 0.0655, 0.3653, 0.6343], ["Si", 0.1857, 0.8473, 0.9284], ["O", 0.1423, 0.8798, 0.8807], ["O", 0.176, 0.6939, 0.8231], ["O", 0.6938, 0.4751, 0.9544], ["Sc", 0.6463, 0.5428, 0.8996], ["O", 0.5786, 0.4376, 0.8106], ["O", 0.2863, 0.0785, 0.6284], ["Sc", 0.7267, 0.8325, 0.6935], ["O", 0.5066, 0.7179, 0.6172], ["O", 0.853, 0.3443, 0.9841], ["O", 0.3341, 0.9785, 0.835], ["O", 0.4961, 0.861, 0.7924], ["Si", 0.0802, 0.4761, 0.7664], ["Sc", 0.7222, 0.287, 0.9355], ["O", 0.2096, 0.4665, 0.9492], ["O", 0.5873, 0.2116, 0.9653], ["Sc", 0.8836, 0.9841, 0.7609]]}, "structure_after_r2scan": {"lattice_angstrom": [[10.99, 0.0, 0.0], [0.0, 10.99, 0.0], [0.0, 0.0, 31.648]], "sites_fractional": [["Si", 0.0249, 0.0233, 0.4301], ["Si", 0.2268, 0.2274, 0.4348], ["Si", 0.9594, 0.4879, 0.4362], ["Si", 0.2559, 0.7634, 0.4343], ["Si", 0.4587, 0.9857, 0.4317], ["Si", 0.7769, 0.2593, 0.4384], ["Si", 0.5216, 0.5325, 0.431], ["Si", 0.727, 0.7368, 0.4339], ["Ge", 0.1187, 0.3826, 0.3971], ["Si", 0.3658, 0.1308, 0.3893], ["Ge", 0.1221, 0.8722, 0.3896], ["Si", 0.3789, 0.6375, 0.3907], ["Ge", 0.6199, 0.3647, 0.3968], ["Si", 0.8807, 0.132, 0.3907], ["Ge", 0.6145, 0.8774, 0.3928], ["Si", 0.8701, 0.6326, 0.3911], ["Si", 0.0025, 0.2554, 0.3475], ["Ge", 0.2497, 0.9974, 0.3454], ["Si", 0.9977, 0.748, 0.3467], ["Ge", 0.2503, 0.5031, 0.3496], ["Si", 0.5001, 0.2495, 0.3479], ["Ge", 0.7506, 0.0043, 0.3486], ["Si", 0.4999, 0.7528, 0.3455], ["Ge", 0.7471, 0.4961, 0.3487], ["Si", 0.1236, 0.1264, 0.3039], ["Si", 0.3764, 0.3736, 0.3039], ["Si", 0.1236, 0.6264, 0.3039], ["Si", 0.3764, 0.8736, 0.3039], ["Si", 0.6236, 0.1264, 0.3039], ["Si", 0.8764, 0.3736, 0.3039], ["Si", 0.6236, 0.6264, 0.3039], ["Si", 0.8764, 0.8736, 0.3039], ["Si", 0.9986, 0.0014, 0.2614], ["Si", 0.2514, 0.2486, 0.2614], ["Si", 0.9986, 0.5014, 0.2614], ["Si", 0.2514, 0.7486, 0.2614], ["Si", 0.4986, 0.0014, 0.2614], ["Si", 0.7514, 0.2486, 0.2614], ["Si", 0.4986, 0.5014, 0.2614], ["Si", 0.7514, 0.7486, 0.2614], ["Ge", 0.1236, 0.3736, 0.218], ["Si", 0.3764, 0.1264, 0.218], ["Ge", 0.1236, 0.8736, 0.218], ["Si", 0.3764, 0.6264, 0.218], ["Ge", 0.6236, 0.3736, 0.218], ["Si", 0.8764, 0.1264, 0.218], ["Ge", 0.6236, 0.8736, 0.218], ["Si", 0.8764, 0.6264, 0.218], ["Si", 0.9986, 0.2486, 0.1736], ["Ge", 0.2514, 0.0014, 0.1736], ["Si", 0.9986, 0.7486, 0.1736], ["Ge", 0.2514, 0.5014, 0.1736], ["Si", 0.4986, 0.2486, 0.1736], ["Ge", 0.7514, 0.0014, 0.1736], ["Si", 0.4986, 0.7486, 0.1736], ["Ge", 0.7514, 0.5014, 0.1736], ["Si", 0.1236, 0.1264, 0.1302], ["Si", 0.3764, 0.3736, 0.1302], ["Si", 0.1236, 0.6264, 0.1302], ["Si", 0.3764, 0.8736, 0.1302], ["Si", 0.6236, 0.1264, 0.1302], ["Si", 0.8764, 0.3736, 0.1302], ["Si", 0.6236, 0.6264, 0.1302], ["Si", 0.8764, 0.8736, 0.1302], ["Si", 0.0103, 0.9922, 0.0891], ["Si", 0.2515, 0.246, 0.0882], ["Si", 0.0066, 0.4994, 0.086], ["Si", 0.2512, 0.7451, 0.0874], ["Si", 0.4972, 0.0001, 0.086], ["Si", 0.7516, 0.246, 0.089], ["Si", 0.4961, 0.5024, 0.088], ["Si", 0.7586, 0.7424, 0.0855], ["Ge", 0.098, 0.3382, 0.0455], ["Si", 0.3691, 0.1229, 0.0413], ["Ge", 0.1004, 0.842, 0.0447], ["Si", 0.3634, 0.6094, 0.0413], ["Ge", 0.6107, 0.3612, 0.0484], ["Si", 0.8888, 0.1259, 0.0488], ["Ge", 0.6099, 0.853, 0.0438], ["Si", 0.8913, 0.6297, 0.0382], ["Si", 0.932, 0.217, 0.9855], ["Ge", 0.2496, 0.9631, 0.0061], ["Si", 0.9298, 0.7446, 0.9759], ["Ge", 0.2517, 0.4423, 0.0032], ["Si", 0.4826, 0.2598, 0.9986], ["Ge", 0.7739, 0.9671, 0.0149], ["Si", 0.4661, 0.7535, 0.9991], ["Ge", 0.7584, 0.4696, 0.0074], ["O", 0.4125, 0.2957, 0.8537], ["Si", 0.5984, 0.0913, 0.5889], ["Si", 0.327, 0.1138, 0.5795], ["O", 0.9542, 0.7121, 0.6085], ["O", 0.7165, 0.0052, 0.7126], ["Si", 0.8671, 0.6794, 0.8862], ["Sc", 0.9874, 0.2631, 0.6754], ["Sc", 0.0717, 0.3521, 0.9144], ["O", 0.7305, 0.7024, 0.6441], ["O", 0.7621, 0.1878, 0.4832], ["O", 0.8529, 0.7904, 0.7323], ["O", 0.3136, 0.5915, 0.6738], ["O", 0.194, 0.5133, 0.7413], ["O", 0.0057, 0.5044, 0.5658], ["O", 0.6174, 0.3766, 0.8834], ["Si", 0.5512, 0.3297, 0.8398], ["O", 0.7817, 0.5126, 0.5919], ["Sc", 0.569, 0.7817, 0.5598], ["Si", 0.6682, 0.0869, 0.8372], ["O", 0.5446, 0.8045, 0.7118], ["O", 0.1927, 0.7123, 0.5901], ["O", 0.4339, 0.5696, 0.8959], ["Sc", 0.9309, 0.5152, 0.6296], ["O", 0.4524, 0.8023, 0.8722], ["Si", 0.5407, 0.4691, 0.5205], ["Si", 0.9867, 0.9139, 0.8585], ["O", 0.9851, 0.6024, 0.871], ["O", 0.5837, 0.9575, 0.5701], ["O", 0.4767, 0.0838, 0.6998], ["Si", 0.0967, 0.1984, 0.7513], ["O", 0.0916, 0.7594, 0.7336], ["O", 0.4652, 0.5053, 0.4775], ["Si", 0.4461, 0.9108, 0.8374], ["O", 0.575, 0.6453, 0.771], ["O", 0.6384, 0.0821, 0.6385], ["Si", 0.8739, 0.145, 0.8982], ["O", 0.845, 0.1345, 0.9496], ["O", 0.8412, 0.3819, 0.6746], ["O", 0.9675, 0.9465, 0.4672], ["O", 0.9037, 0.2869, 0.5429], ["O", 0.8666, 0.8784, 0.9814], ["Sc", 0.3282, 0.7253, 0.6345], ["Si", 0.6987, 0.376, 0.6903], ["Si", 0.1483, 0.8715, 0.706], ["O", 0.2734, 0.743, 0.9229], ["O", 0.0355, 0.3387, 0.7425], ["O", 0.4331, 0.4796, 0.7366], ["O", 0.8391, 0.9015, 0.6381], ["O", 0.1998, 0.9657, 0.9509], ["O", 0.5072, 0.7168, 0.9493], ["O", 0.0791, 0.4578, 0.8127], ["Si", 0.6199, 0.1026, 0.689], ["O", 0.7609, 0.7889, 0.4793], ["O", 0.8652, 0.3764, 0.4475], ["O", 0.0298, 0.773, 0.535], ["O", 0.7611, 0.0185, 0.807], ["O", 0.6184, 0.2146, 0.8184], ["O", 0.7645, 0.7853, 0.5651], ["O", 0.0292, 0.9351, 0.6851], ["Si", 0.3197, 0.5681, 0.7235], ["O", 0.3146, 0.0114, 0.5412], ["Si", 0.9699, 0.9783, 0.6399], ["O", 0.9754, 0.5406, 0.4844], ["O", 0.9721, 0.1195, 0.7484], ["Sc", 0.8382, 0.4647, 0.5335], ["O", 0.8804, 0.822, 0.8723], ["O", 0.1972, 0.5004, 0.8767], ["O", 0.1771, 0.1918, 0.7933], ["O", 0.8677, 0.0414, 0.5405], ["Si", 0.8189, 0.7732, 0.6112], ["O", 0.9516, 0.1206, 0.6404], ["O", 0.213, 0.953, 0.7424], ["O", 0.4655, 0.1566, 0.5851], ["O", 0.4302, 0.8028, 0.5221], ["O", 0.7409, 0.6267, 0.8692], ["O", 0.2544, 0.8619, 0.671], ["Si", 0.9597, 0.6855, 0.7245], ["Si", 0.1104, 0.5713, 0.8446], ["Si", 0.0671, 0.7838, 0.5841], ["O", 0.1269, 0.1232, 0.4481], ["O", 0.251, 0.2334, 0.5594], ["Si", 0.5621, 0.501, 0.761], ["O", 0.9634, 0.0501, 0.8765], ["O", 0.2032, 0.4354, 0.5292], ["Si", 0.8077, 0.1711, 0.5329], ["O", 0.5537, 0.5793, 0.5542], ["O", 0.5482, 0.0091, 0.85], ["O", 0.386, 0.358, 0.9764], ["O", 0.2081, 0.2596, 0.8907], ["Sc", 0.1859, 0.8514, 0.7972], ["O", 0.8552, 0.6725, 0.938], ["O", 0.3809, 0.8702, 0.993], ["O", 0.0566, 0.2326, 0.9605], ["O", 0.3002, 0.2703, 0.4775], ["O", 0.2041, 0.6852, 0.4727], ["O", 0.1656, 0.1821, 0.7057], ["O", 0.903, 0.2877, 0.8928], ["Sc", 0.3045, 0.0637, 0.6858], ["O", 0.6353, 0.6223, 0.4411], ["O", 0.4912, 0.02, 0.4815], ["O", 0.0539, 0.9222, 0.602], ["Sc", 0.88, 0.8789, 0.5145], ["Si", 0.3074, 0.3329, 0.5238], ["O", 0.3484, 0.6993, 0.7481], ["Sc", 0.276, 0.1704, 0.8433], ["O", 0.0122, 0.9158, 0.8079], ["Sc", 0.0726, 0.3393, 0.5694], ["O", 0.9612, 0.5758, 0.7589], ["O", 0.6774, 0.4525, 0.7345], ["Si", 0.4866, 0.7537, 0.7545], ["O", 0.6756, 0.4222, 0.5106], ["Sc", 0.3245, 0.4095, 0.905], ["Sc", 0.1161, 0.6042, 0.5195], ["O", 0.442, 0.3688, 0.5389], ["Si", 0.3915, 0.9332, 0.5074], ["O", 0.0616, 0.7628, 0.9534], ["Sc", 0.618, 0.5641, 0.6156], ["O", 0.6684, 0.2357, 0.7025], ["O", 0.6912, 0.1825, 0.5644], ["O", 0.733, 0.1258, 0.8823], ["O", 0.608, 0.4335, 0.656], ["O", 0.9624, 0.6217, 0.6801], ["Si", 0.4086, 0.7111, 0.909], ["O", 0.3318, 0.8971, 0.4554], ["O", 0.0499, 0.3652, 0.6305], ["Si", 0.1627, 0.8402, 0.928], ["O", 0.1143, 0.872, 0.8804], ["O", 0.167, 0.6886, 0.8216], ["O", 0.6807, 0.473, 0.9559], ["Sc", 0.6213, 0.555, 0.9052], ["O", 0.554, 0.4392, 0.807], ["O", 0.2726, 0.0796, 0.6246], ["Sc", 0.7098, 0.8293, 0.6922], ["O", 0.4965, 0.7224, 0.615], ["O", 0.8459, 0.3415, 0.9819], ["O", 0.3123, 0.9754, 0.8344], ["O", 0.4719, 0.8551, 0.7912], ["Si", 0.067, 0.4726, 0.7626], ["Sc", 0.7078, 0.294, 0.9337], ["O", 0.1916, 0.4561, 0.9513], ["O", 0.5736, 0.2126, 0.9618], ["Sc", 0.8665, 0.9817, 0.7594]]}, "definitions": "The barrier for holes is the channel's valence edge less the insulator's, and that for electrons is the insulator's conduction edge less the channel's. By our own rule, the glass's valence edge passes over one filled level for every 20 anions, which in oxides usually puts it 0.2 to 0.7 eV under the highest, and with nitrogen can put it further. Its conduction edge passes over up to as many empty levels that are spread over fewer than ten atoms.", "run_times": ["r²SCAN and HSE06 on the channel's crystal in our DFT code (8 atoms): 120 s on 16 vCPUs (Intel Xeon).", "melt, quench and vibrations of the glass with PET-MAD, 6 runs (112 atoms): 978 to 3,005 s each on 4 vCPUs (AMD EPYC, Intel Xeon).", "r²SCAN relaxation of the glass in our DFT code, 6 runs (112 atoms): 117 to 459 s each on 16 vCPUs (AMD EPYC).", "levels of the glass in our DFT code, once with HSE06 and twice with dielectric-dependent PBE0, 6 runs (112 atoms): 226 to 379 s each on 16 vCPUs (AMD EPYC, Intel Xeon).", "melt and quench of the insulator on the channel with PET-MAD, 10 runs (230 atoms): 739 to 1,577 s each on 16 vCPUs (AMD EPYC, Intel Xeon).", "r²SCAN relaxation of the stack in our DFT code, 10 runs (230 atoms): 139 to 426 s each on 16 vCPUs (AMD EPYC, Intel Xeon)."]}